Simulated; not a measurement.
{"formula": "HfO2", "crystal": "monoclinic HfO2", "space_group": "P2_1/c", "property": "how much a point defect lowers the lattice thermal conductivity", "of": {"defect": "As on Hf's site", "site": "4e (0.2237, 0.0417, 0.2922)", "charge": -1, "unpaired_electrons": 0, "guest's_distance_from_that_site_in_r²SCAN_Å": 0.37, "masses_amu": {"As": 74.9, "Hf": 178.5}, "1e20_per_cm3_as_percent_of_the_atoms": 0.11}, "series": ["Defects on Hf's site in monoclinic HfO2, at a charge of −1, as scatterers of heat", "As on Hf's site in monoclinic HfO2, at each charge, as a scatterer of heat", "As on Hf's site in different crystals, at a charge of −1, as a scatterer of heat"], "method": {"programs": "VASP 6.6.1 for the forces, phono3py 4.13 for three-phonon scattering and the Boltzmann equation, FourPhonon 1.3 for four-phonon scattering, and our own scripts for the sum over the three lowest branches, isotope scattering (by Tamura's formula), relaxations, force constants and T-matrix", "steps": ["The defect's spin and starting structure were taken from a separate search of ours in VASP, among several structures. By that search's energies in r²SCAN, set against HSE06's band edges, this is its stable charge for Fermi levels from 2.18 to 5.1 eV above the valence-band top, in a gap of 5.68 eV.", "It was relaxed in r²SCAN in supercells of 72 and 144 sites, and from r²SCAN's structure in HSE06 and in PBEsol in 72, each at that method's own lattice constants, in a uniform background charge. Its distances and stretching constants are given for the large supercell in r²SCAN, and for the small one in the other two.", "In each of those, force constants were calculated for the guest and its first neighbours, and for any far-moved or spin-bearing atoms and their neighbours, by moves of ±0.02 Å, with symmetry used for equivalent atoms. In r²SCAN's small supercell that was done for the nearest 14 atoms, out to about the second neighbours, and every method takes the outer ones' part from there. HSE06 and PBEsol take the change from the small supercell to the large one from r²SCAN. Further out, to about 9 Å, the change in the force constants comes from the defect's strain and the pure crystal's third-order constants.", "Each phonon's rate of scattering is the T-matrix's, which holds to all orders for one defect in an endless crystal (after Mingo and others, 2010). It's averaged over the defect's orientations, multiplied by the concentration, and added to the phonon's other rates. A rate that is given for a frequency is a weighted mean over the phonons within about 12% of it, each scaled to it as the fourth power (or within about 20% and as the square, for the pure crystal's). So near a sharp resonance it can be far from the rate at that very frequency. Mass and bonds interfere, so their separate parts don't add up to the whole. A resonance here is a frequency at which one scattering channel's phase shift rises through an odd multiple of π/2, where that channel scatters as strongly as it can. It may be sharp or very broad, and is counted only if the shift goes on by at least 0.1π before it falls back. The shifts are found with the crystal's spectrum smoothed over about 0.2% of its highest frequency, so a resonance that needs a sharper feature of that spectrum, such as a flat band's edge, isn't counted. In 200 tests on coarser grids of frequencies and wavevectors, 96% gave the same result within 3%. In the others the lowest resonance moved by up to 60%, or was found on only one grid.", "The pure crystal was relaxed in each method, at 0 K and with no thermal expansion. HSE06's was relaxed in r²SCAN with the hybrid's change in the forces and stress added, as found in a supercell of 72 atoms.", "Its harmonic force constants come from moving each atom by ±0.02 Å, in r²SCAN in a supercell of 144 atoms. HSE06's and PBEsol's are those, plus the method's own difference from r²SCAN in 72 atoms. Each supercell has one k-point, away from Γ, and a cutoff of 420 eV. The dipoles' long-range part has VASP's Born charges in PBEsol, and the electronic permittivity in r²SCAN from our DFT code. It's multiplied by 1.03 in HSE06 and 0.92 in PBEsol, as fitted to their distant force constants.", "Its third- and fourth-order constants were fitted to the forces in small, randomly shaken supercells, in r²SCAN and in PBEsol. HSE06 has no fit of its own. It takes r²SCAN's, with the third order multiplied by 1.02, the ratio of the two methods' cubic forces in one shaken supercell.", "The conductivity is the lattice's alone, with three-phonon, four-phonon and natural isotope scattering, and is a mean over directions unless one is named. Relaxation times were summed over a mesh of 2,197 wavevectors, except in the three lowest branches, which our own script summed over 6,000 distinct ones that crowd towards Γ. There the three- and four-phonon rates are interpolated, with the three-phonon ones near Γ calculated on meshes two and four times as fine. For longer waves than were calculated, both are taken to fall as the square of the frequency. What the full solution of the Boltzmann equation adds to the relaxation times' result was taken from a mesh of 125 wavevectors, and the tunnelling between branches was added."], "known_error": "This method missed our pass mark against measurements at 300 K. For 11 impurities that give few free carriers, r²SCAN's added thermal resistivity is typically off by a factor of 1.6, either way, where the mark was 1.5. The worst three are off by 2.5 to 3, and the conductivity itself typically by 22%. Of 21 pairs of their samples that differ clearly, 15 are in the right order. A twelfth impurity gave no result. No oxide is in that check. It's much worse for dopants that give free carriers. For five in Si, 3C-SiC and GaN, the measured added resistivity is typically four times r²SCAN's, and can be far more, probably because the carriers' own scattering is left out. So these values aren't those of a crystal with that many free carriers. The change in the force constants is cut off beyond the nearest atoms, in every method alike. Against r²SCAN's own forces for a frozen sound wave, on ten dopants, that put the bonds' part of the scattering off by about 10% in the middle of the acoustic band, and by a typical factor of 1.5 (2.7 at worst) at the lowest frequencies tested, either way. Against published calculations of 12 defects, r²SCAN's added resistivity is within 40% for nine. For three shallow dopants it's about two to four times smaller than theirs, which we haven't explained."}, "results": {"r²SCAN": {"mean_conductivity_at_300_K_without_free_carriers_W_per_m_K": {"pure": 13.1, "1e17 per cm³": 13.1, "1e18 per cm³": 13.1, "1e19 per cm³": 12.9, "1e20 per cm³": 11.7, "1e21 per cm³": 7.47}, "defects_per_cm3_that_lower_it_by": {"a tenth": 9.6e+19, "half": "over 1e21"}, "with_1e20_defects_per_cm3": {"fall_at_300_K_percent": 10, "added_thermal_resistivity_at_300_K_m_K_per_kW": 8.8, "conductivity_at_300_K_with_part_of_the_scattering_W_per_m_K": {"the change of mass alone": 12.5, "the change of the bonds alone": 11.5}, "other_conductivities_W_per_m_K": {"along a, at 300 K": {"pure": 13.1, "with_defects": 11.7}, "along b, at 300 K": {"pure": 14.9, "with_defects": 13.4}, "across a and b, at 300 K": {"pure": 11.2, "with_defects": 10.1}, "at 200 K": {"pure": 21.7, "with_defects": 18.0}, "at 400 K": {"pure": 9.51, "with_defects": 8.82}, "at 600 K": {"pure": 6.32, "with_defects": 6.04}, "with boundaries that limit free paths to 20 nm, at 300 K": {"pure": 5.41, "with_defects": 4.92}, "with boundaries that limit free paths to 100 nm, at 300 K": {"pure": 8.42, "with_defects": 7.48}, "with boundaries that limit free paths to 1000 nm, at 300 K": {"pure": 11.4, "with_defects": 10.1}}, "below_which_half_of_the_heat_is_carried_by_relaxation_times_at_300_K": {"frequency_THz": {"pure": 2.3}, "free_path_nm": {"pure": 41}}, "mean_scattering_rates_of_phonons_at_300_K_per_ns": {"1.5 THz": {"by_the_defects": 1.6, "by_their_mass_alone": 0.37, "by_their_bonds_alone": 1.6, "in_the_pure_crystal": 40}, "2 THz": {"by_the_defects": 5.5, "by_their_mass_alone": 1.2, "by_their_bonds_alone": 7.1, "in_the_pure_crystal": 61}, "3 THz": {"by_the_defects": 27, "by_their_mass_alone": 8.0, "by_their_bonds_alone": 51, "in_the_pure_crystal": 120}, "4 THz": {"by_the_defects": 57, "by_their_mass_alone": 30, "by_their_bonds_alone": 52, "in_the_pure_crystal": 180}, "6 THz": {"by_the_defects": 59, "by_their_mass_alone": 44, "by_their_bonds_alone": 54, "in_the_pure_crystal": 330}, "8 THz": {"by_the_defects": 96, "by_their_mass_alone": 46, "by_their_bonds_alone": 71, "in_the_pure_crystal": 670}}}, "lowest_resonance": {"frequency_THz": 8.0}, "the_guest's_neighbours": [{"to": "2 O", "distance_Å": 1.84, "stretching_constant_eV_per_Å2": 9.9}, {"to": "1 O", "distance_Å": 1.88, "stretching_constant_eV_per_Å2": 8.3}, {"to": "1 O", "distance_Å": 2.55, "stretching_constant_eV_per_Å2": -0.8}, {"to": "1 O", "distance_Å": 2.57, "stretching_constant_eV_per_Å2": -1.1}, {"to": "1 O", "distance_Å": 2.57, "stretching_constant_eV_per_Å2": -0.9}, {"to": "1 O", "distance_Å": 2.67, "stretching_constant_eV_per_Å2": -0.8}], "Hf's_neighbours_in_the_pure_crystal": [{"to": "1 O", "distance_Å": 2.03, "stretching_constant_eV_per_Å2": 7.6}, {"to": "1 O", "distance_Å": 2.04, "stretching_constant_eV_per_Å2": 6.7}, {"to": "2 O", "distance_Å": 2.13, "stretching_constant_eV_per_Å2": 4.0}, {"to": "1 O", "distance_Å": 2.15, "stretching_constant_eV_per_Å2": 3.6}, {"to": "1 O", "distance_Å": 2.22, "stretching_constant_eV_per_Å2": 0.2}, {"to": "1 O", "distance_Å": 2.24, "stretching_constant_eV_per_Å2": 1.1}], "principal_stiffnesses_against_moving_that_atom_alone_eV_per_Å2": {"As": [17.6, 20.5, 24.2], "Hf in the pure crystal": [23.6, 24.7, 25.1]}}, "HSE06": {"mean_conductivity_at_300_K_without_free_carriers_W_per_m_K": {"pure": 13.0, "1e17 per cm³": 13.0, "1e18 per cm³": 13.0, "1e19 per cm³": 12.9, "1e20 per cm³": 11.7, "1e21 per cm³": 7.45}, "defects_per_cm3_that_lower_it_by": {"a tenth": 9.5e+19, "half": "over 1e21"}, "with_1e20_defects_per_cm3": {"fall_at_300_K_percent": 10, "added_thermal_resistivity_at_300_K_m_K_per_kW": 8.9, "conductivity_at_300_K_with_part_of_the_scattering_W_per_m_K": {"the change of mass alone": 12.5, "the change of the bonds alone": 11.4}, "other_conductivities_W_per_m_K": {"along a, at 300 K": {"pure": 13.2, "with_defects": 11.8}, "along b, at 300 K": {"pure": 14.6, "with_defects": 13.0}, "across a and b, at 300 K": {"pure": 11.4, "with_defects": 10.2}, "at 200 K": {"pure": 21.7, "with_defects": 18.0}, "at 400 K": {"pure": 9.49, "with_defects": 8.8}, "at 600 K": {"pure": 6.31, "with_defects": 6.04}, "with boundaries that limit free paths to 20 nm, at 300 K": {"pure": 5.4, "with_defects": 4.9}, "with boundaries that limit free paths to 100 nm, at 300 K": {"pure": 8.4, "with_defects": 7.45}, "with boundaries that limit free paths to 1000 nm, at 300 K": {"pure": 11.3, "with_defects": 10.0}}, "below_which_half_of_the_heat_is_carried_by_relaxation_times_at_300_K": {"frequency_THz": {"pure": 2.3}, "free_path_nm": {"pure": 41}}, "mean_scattering_rates_of_phonons_at_300_K_per_ns": {"1.5 THz": {"by_the_defects": 1.6, "by_their_mass_alone": 0.36, "by_their_bonds_alone": 1.5, "in_the_pure_crystal": 40}, "2 THz": {"by_the_defects": 5.3, "by_their_mass_alone": 1.2, "by_their_bonds_alone": 6.8, "in_the_pure_crystal": 61}, "3 THz": {"by_the_defects": 27, "by_their_mass_alone": 7.9, "by_their_bonds_alone": 49, "in_the_pure_crystal": 120}, "4 THz": {"by_the_defects": 57, "by_their_mass_alone": 29, "by_their_bonds_alone": 52, "in_the_pure_crystal": 190}, "6 THz": {"by_the_defects": 60, "by_their_mass_alone": 43, "by_their_bonds_alone": 55, "in_the_pure_crystal": 330}, "8 THz": {"by_the_defects": 94, "by_their_mass_alone": 43, "by_their_bonds_alone": 73, "in_the_pure_crystal": 670}}}, "lowest_resonance": {"frequency_THz": 8.1}, "the_guest's_neighbours": [{"to": "2 O", "distance_Å": 1.83, "stretching_constant_eV_per_Å2": 11.0}, {"to": "1 O", "distance_Å": 1.87, "stretching_constant_eV_per_Å2": 9.5}, {"to": "1 O", "distance_Å": 2.55, "stretching_constant_eV_per_Å2": -1.0}, {"to": "1 O", "distance_Å": 2.57, "stretching_constant_eV_per_Å2": -1.4}, {"to": "1 O", "distance_Å": 2.58, "stretching_constant_eV_per_Å2": -1.0}, {"to": "1 O", "distance_Å": 2.67, "stretching_constant_eV_per_Å2": -0.9}], "Hf's_neighbours_in_the_pure_crystal": [{"to": "1 O", "distance_Å": 2.03, "stretching_constant_eV_per_Å2": 7.2}, {"to": "1 O", "distance_Å": 2.04, "stretching_constant_eV_per_Å2": 6.5}, {"to": "2 O", "distance_Å": 2.12, "stretching_constant_eV_per_Å2": 4.0}, {"to": "1 O", "distance_Å": 2.15, "stretching_constant_eV_per_Å2": 3.6}, {"to": "1 O", "distance_Å": 2.22, "stretching_constant_eV_per_Å2": -0.2}, {"to": "1 O", "distance_Å": 2.23, "stretching_constant_eV_per_Å2": 1.0}], "principal_stiffnesses_against_moving_that_atom_alone_eV_per_Å2": {"As": [18.8, 21.7, 25.6], "Hf in the pure crystal": [24.0, 25.2, 25.5]}}, "PBEsol": {"mean_conductivity_at_300_K_without_free_carriers_W_per_m_K": {"pure": 13.2, "1e17 per cm³": 13.2, "1e18 per cm³": 13.2, "1e19 per cm³": 13.1, "1e20 per cm³": 12.0, "1e21 per cm³": 7.95}, "defects_per_cm3_that_lower_it_by": {"a tenth": 1.1e+20, "half": "over 1e21"}, "with_1e20_defects_per_cm3": {"fall_at_300_K_percent": 8.9, "added_thermal_resistivity_at_300_K_m_K_per_kW": 7.4, "conductivity_at_300_K_with_part_of_the_scattering_W_per_m_K": {"the change of mass alone": 12.6, "the change of the bonds alone": 11.6}, "other_conductivities_W_per_m_K": {"along a, at 300 K": {"pure": 13.0, "with_defects": 11.8}, "along b, at 300 K": {"pure": 15.4, "with_defects": 14.0}, "across a and b, at 300 K": {"pure": 11.3, "with_defects": 10.3}, "at 200 K": {"pure": 22.2, "with_defects": 18.9}, "at 400 K": {"pure": 9.56, "with_defects": 8.96}, "at 600 K": {"pure": 6.33, "with_defects": 6.1}, "with boundaries that limit free paths to 20 nm, at 300 K": {"pure": 5.37, "with_defects": 4.94}, "with boundaries that limit free paths to 100 nm, at 300 K": {"pure": 8.44, "with_defects": 7.62}, "with boundaries that limit free paths to 1000 nm, at 300 K": {"pure": 11.4, "with_defects": 10.3}}, "below_which_half_of_the_heat_is_carried_by_relaxation_times_at_300_K": {"frequency_THz": {"pure": 2.3}, "free_path_nm": {"pure": 42}}, "mean_scattering_rates_of_phonons_at_300_K_per_ns": {"1.5 THz": {"by_the_defects": 1.3, "by_their_mass_alone": 0.39, "by_their_bonds_alone": 1.3, "in_the_pure_crystal": 40}, "2 THz": {"by_the_defects": 4.5, "by_their_mass_alone": 1.3, "by_their_bonds_alone": 6.9, "in_the_pure_crystal": 60}, "3 THz": {"by_the_defects": 22, "by_their_mass_alone": 7.9, "by_their_bonds_alone": 56, "in_the_pure_crystal": 120}, "4 THz": {"by_the_defects": 48, "by_their_mass_alone": 30, "by_their_bonds_alone": 47, "in_the_pure_crystal": 180}, "6 THz": {"by_the_defects": 52, "by_their_mass_alone": 45, "by_their_bonds_alone": 47, "in_the_pure_crystal": 320}, "8 THz": {"by_the_defects": 89, "by_their_mass_alone": 50, "by_their_bonds_alone": 61, "in_the_pure_crystal": 670}}}, "lowest_resonance": {"frequency_THz": 7.8}, "the_guest's_neighbours": [{"to": "1 O", "distance_Å": 1.86, "stretching_constant_eV_per_Å2": 8.3}, {"to": "1 O", "distance_Å": 1.88, "stretching_constant_eV_per_Å2": 7.3}, {"to": "1 O", "distance_Å": 1.91, "stretching_constant_eV_per_Å2": 6.5}, {"to": "1 O", "distance_Å": 2.49, "stretching_constant_eV_per_Å2": -1.5}, {"to": "1 O", "distance_Å": 2.49, "stretching_constant_eV_per_Å2": -0.9}, {"to": "1 O", "distance_Å": 2.49, "stretching_constant_eV_per_Å2": -1.2}, {"to": "1 O", "distance_Å": 2.61, "stretching_constant_eV_per_Å2": -0.9}], "Hf's_neighbours_in_the_pure_crystal": [{"to": "1 O", "distance_Å": 2.03, "stretching_constant_eV_per_Å2": 7.2}, {"to": "1 O", "distance_Å": 2.04, "stretching_constant_eV_per_Å2": 6.7}, {"to": "2 O", "distance_Å": 2.13, "stretching_constant_eV_per_Å2": 4.1}, {"to": "1 O", "distance_Å": 2.15, "stretching_constant_eV_per_Å2": 3.5}, {"to": "1 O", "distance_Å": 2.22, "stretching_constant_eV_per_Å2": 0.3}, {"to": "1 O", "distance_Å": 2.22, "stretching_constant_eV_per_Å2": 1.7}], "principal_stiffnesses_against_moving_that_atom_alone_eV_per_Å2": {"As": [15.5, 17.2, 20.7], "Hf in the pure crystal": [23.0, 24.4, 24.5]}}}, "agreement": "At 300 K, 1e20 of these defects per cm³ lower the mean conductivity by 10% in r²SCAN, 10% in HSE06 and 8.9% in PBEsol. So the methods roughly agree on the added resistivity, whose largest value is 1.20 times the smallest. Beside that of the Hf that it replaces, the guest's mean stiffness is 15% lower in r²SCAN, 11% lower in HSE06 and 26% lower in PBEsol. In every method the change of the bonds alone scatters more than that of mass. The lowest resonance is at 8.0 THz in r²SCAN, 8.1 THz in HSE06 and 7.8 THz in PBEsol.", "structure": {"host": {"cell_in_Å": {"r²SCAN": {"a": 5.09, "b": 5.158, "c": 5.266, "β": 99.473}, "HSE06": {"a": 5.091, "b": 5.147, "c": 5.263, "β": 99.523}, "PBEsol": {"a": 5.075, "b": 5.156, "c": 5.243, "β": 99.625}}, "sites_in_r²SCAN": [["Hf", "4e", 0.2237, 0.0417, 0.2922], ["O", "4e", 0.0523, 0.7422, 0.5209], ["O", "4e", 0.4295, 0.1655, 0.6568]], "starting_structure": "a measured one from the Crystallography Open Database"}, "the_guest's_place_in_r²SCAN_as_fractions_of_the_cell": [0.294, 0.057, 0.314], "nearby_atoms_in_r²SCAN_in_Å_from_the_guest_with_x_along_a_and_y_in_the_plane_of_a_and_b": [["As", 0.0, 0.0, 0.0], ["O", 0.85, 1.42, -0.8], ["O", 1.5, -1.05, 0.14], ["O", 0.45, 0.6, 1.72], ["O", -2.04, 1.15, 1.0], ["O", -1.52, -1.73, 1.14], ["O", -1.06, -1.66, -1.66], ["O", -1.57, 1.08, -1.87], ["Hf", 2.19, -0.52, 2.09], ["Hf", -0.82, 2.08, 2.49], ["Hf", 0.06, 2.06, -2.72], ["O", 3.2, 1.05, 0.87]]}, "notes": {"on all the methods": ["These values are for this defect alone, spread at random, with no clusters or precipitates. The higher concentrations may be far more than the crystal can dissolve.", "A charged defect comes with free carriers or with other defects that balance its charge, and their own scattering is left out, as is any heat that carriers conduct. For a shallow dopant, the free carriers can scatter more than the dopant does.", "The charge's pull on the ions is included only within the supercell. In 16 tests in r²SCAN, carrying it on to 11 Å by Coulomb's law typically raised the added resistivity by about 10% (from −4 to +21%), so it's probably a little low here, unless other charges screen that pull. The rates at the lowest frequencies typically rose by half, and at most nearly threefold, while some others fell. In 56 more tests it moved the lowest resonance by over 10% in about a tenth, and at most by a factor of two.", "Spin–orbit coupling is left out.", "In r²SCAN, the added resistivity at 1e20 per cm³ changes by 0.73% without the finest mesh of wavevectors, by relaxation times, and by 0.65% if the second neighbours' own force constants come from the strain alone.", "One of the pure crystal's shear moduli can be found from its long waves in two ways, which elasticity requires to agree. As speeds of sound, they differ by 9% in r²SCAN, probably from errors in the supercell's most distant force constants. ", "The fit of r²SCAN's third-order constants leaves 9.4% of the cubic forces unexplained, against 3 to 6% in most of our crystals, so the pure crystal's scattering is less sure.", "The pure crystal's own force constants and scattering rates were calculated once beforehand, in 731 core-hours, which the runs below leave out.", "VASP prints its BRMIX warning once in a charged cell's first, rough run, since that starts from neutral atoms' density. That one is harmless."]}, "run_times": ["r²SCAN relaxation in VASP (72 atoms): 741 s on 16 vCPUs (Intel Xeon).", "r²SCAN force constants in VASP, 3 runs (72 atoms): 1,832 to 2,598 s each on 16 vCPUs (AMD EPYC).", "the change in the force constants, and the supercell's stability, 4 runs: 1 to 2 s each on 4 vCPUs (AMD EPYC, Intel Xeon).", "r²SCAN relaxation in VASP (144 atoms): 1,024 s on 32 vCPUs (AMD EPYC).", "r²SCAN force constants in VASP, 4 runs (144 atoms): 1,765 to 2,600 s each on 32 vCPUs (AMD EPYC, Intel Xeon).", "the T-matrix, and the Boltzmann equation in phono3py, 3 runs: 171 to 192 s each on 16 vCPUs (AMD EPYC, Intel Xeon).", "the scattering's phase shifts, for any resonances, 3 runs: 72 to 78 s each on 16 vCPUs (AMD EPYC, Intel Xeon).", "HSE06 relaxation in VASP (72 atoms): 1,138 s on 16 vCPUs (AMD EPYC).", "HSE06 force constants in VASP, 8 runs (72 atoms): 1,936 to 2,689 s each on 16 vCPUs (AMD EPYC, Intel Xeon).", "PBEsol relaxation in VASP (72 atoms): 218 s on 16 vCPUs (AMD EPYC).", "PBEsol force constants in VASP (72 atoms): 1,335 s on 16 vCPUs (Intel Xeon)."]}